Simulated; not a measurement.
{"formula": "Cs5NbS4Br2", "space_group": "Amm2", "property": "band gap", "method": {"name": "HSE06, without phonons or spin–orbit coupling, but for the values that name the coupling", "program": "dft", "known_error": "We have no test on such crystals, and in our tests on other compounds of early transition metals HSE06 was usually wider than the measured gap, mostly an edge of absorption, by 0.4 to 1.0 eV."}, "notes": ["Coordinates of k are in the reciprocal axes of the conventional cell."], "values": {"band_gap_eV": 3.61, "gap_type": "indirect", "valence_top_at": "zone-boundary point k = (0, 0.5, 0.5)", "conduction_bottom_at": "zone-boundary point k = (0.5, 1, 0)", "least_direct_gap_eV": 3.68, "least_direct_gap_at": "zone-boundary point k = (0.5, 1, 0)", "band_gap_with_spin_orbit_eV": 3.61}, "structure": {"cell": {"a": 10.505, "b": 11.506, "c": 8.184}, "sites": [["Cs", "2a", 0, 0, 0], ["Cs", "8f", 0.2701, 0.1865, 0.457], ["Nb", "2b", 0.5, 0, 0.9358], ["S", "4c", 0.321, 0, 0.0954], ["S", "4e", 0.5, 0.1582, 0.768], ["Br", "4d", 0, 0.2267, 0.7125]], "relaxed_in": "r²SCAN+rVV10", "starting_structure": "a calculated one from the Alexandria database"}, "ground_state": {"method": "r²SCAN+rVV10", "program": "dft", "energy_above_hull_meV_per_atom": 76, "band_gap_eV": 2.98, "magnetic_order": "none"}, "notes_on_the_results": {"notes": ["Spin–orbit coupling doesn't change the gap in r²SCAN on this structure, and so is taken not to change HSE06's."]}, "run_times": {"this_property": ["HSE06 single point with band energies (12 atoms, 24 k-points, bands at 2 k-points): 13 s on 16 vCPUs (AMD EPYC).", "r²SCAN single point, 2 runs (12 atoms): 12 s (24 k-points) and 27 s (96 k-points) on 4 vCPUs (Intel Xeon).", "r²SCAN single point with band energies, 2 runs (12 atoms, 24 k-points): 11 s (bands at 39 k-points) and 17 s (bands at 46 k-points) on 16 vCPUs (Intel Xeon).", "r²SCAN single point with band energies (12 atoms, 24 k-points, bands at 7 k-points): 25 s on 4 vCPUs (Intel Xeon).", "r²SCAN+SOC single point with band energies (12 atoms, 24 k-points, with a search for the band edges over many further k-points): 96 s on 16 vCPUs (Intel Xeon).", "Together these used 41 vCPU-minutes.", "Of these, the runs added for a study of the band edges with spin–orbit coupling (methods run: r²SCAN, r²SCAN+SOC) used 37 vCPU-minutes.", "A calculation may also rest on runs that weren't added for it."]}}